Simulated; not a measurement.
{"material": "amorphous SiO₂/largely crystalline HfO₂ with an oxide layer of 50% Ce and 50% Ga", "family": "dipole layers between amorphous silica and largely crystalline hafnia", "design": {"dopant": "Ce", "codopant": "Ga", "share": 50}, "added_cations_1e14_per_cm2": {"Ce": 3.63, "Ga": 3.63}, "method": "Learned potentials made this structure. NEP89 quenched the two films, and PET-MAD relaxed them, and then, with every mass set to 25 u, melted the middle of the stack at 5000 K, held it at 3200 K for 4.5 ps, cooled it to 1400 K in 9 ps and then to 100 K, and relaxed it. r²SCAN at 500 eV (PAW, Γ point, dipole correction) then relaxed it for up to 12 steps, towards 0.12 eV/Å. Atoms tagged 0 stayed where the potentials put them, and those tagged 2 moved as one body. The undoped stacks' and crystalline oxides' values were calculated beforehand in the DFT code, with the same PAW files. A threshold shift is the vacuum step of a blank, which is the same stack with a layer of HfO₂, less this stack's.", "check_against_measurements": "This method missed its check: for six elements, differences between mean shifts were 0.32 V off, where 0.25 was allowed and predicting no change gives 0.44. That supports a large change's direction, and not its size. The other quantities are unchecked. No measured shift was compared for Ce. No measured shift was compared for Ga.", "limits": "There is no silicon channel, gate metal or fixed charge, and the layer was put at the interface by hand. The potentials have no explicit long-range electrostatics. PET-MAD's energies favour large dipoles more than r²SCAN's do, so it probably exaggerates differences between layers. The slab's free faces can set its gap. The melt's height is fixed by an assumed volume for each oxide, which the added thickness mostly repeats.", "note": "This is one small glass. Its step scatters from glass to glass by 0.6 to 1.2 V, depending on the layer, so only the mean of many is a prediction. A state's shares are as the DFT code divides it among the atoms, and another division would give other shares.", "zero_of_the_shifts": "The blank only adds HfO₂ to HfO₂, which should shift nothing, yet its vacuum step lies 0.26 ± 0.05 V from that of the stack with no layer, for an unknown cause. So the zero of these shifts is unsure by about that much, and those from the blank were mostly more negative than the measured ones. This layer's mean shift is negative from the blank and positive from the stack with no layer, so the calculation doesn't show which way it moves a threshold.", "threshold_shift_of_all_cells_V": {"mean": -0.253, "standard_error": 0.059, "cells": 126, "mean_from_the_stack_with_no_layer": 0.024}, "r2SCAN": {"vacuum_step_hafnia_less_silica_eV": 0.349, "slab_gap_eV": 0.304, "highest_filled_state_shares": {"O": 0.95, "Si": 0.0, "Hf": 0.04, "Ce": 0.0, "Ga": 0.0}, "lowest_empty_state_shares": {"O": 0.04, "Si": 0.0, "Hf": 0.0, "Ce": 0.96, "Ga": 0.0}, "threshold_shift_V": -1.146, "largest_force_left_eV_per_angstrom": 0.082, "dopants": {"Ce": {"effective_coordination_number": 4.23, "oxygen_bond_angstrom": 2.21, "share_of_its_oxygens_on_Si": 0.42, "share_of_its_oxygens_on_Hf": 0.53}, "Ga": {"effective_coordination_number": 4.29, "oxygen_bond_angstrom": 1.875, "share_of_its_oxygens_on_Si": 0.29, "share_of_its_oxygens_on_Hf": 0.59}}, "Si_O_Si_bridges": 42, "oxygens_on_one_Si": 12, "O_O_bonds": 0}, "structure_from_the_learned_potentials": {"cell_angstrom": [10.5, 10.5, 29.0], "elements": "O Si O O Si O O O Si O O O Si Si O O Si O O Si Si Si O O O O O O O Si Si O O Si O Si Si O Si O O O O O O O Si O O Si O Si O Si O Si O O O Si O O O Si O O Si Si O O O O O O Hf O O Hf O Hf O Hf O O Hf O O O O O O Hf O O Hf Hf O O Hf O Hf O O O O O O Hf Hf Hf O Hf O Hf Hf O Hf O O O O Hf O O O Hf Hf O O Hf O O O Hf O O Hf O O O Hf O O O O O O Ce O Ce O O Ga O O Ga Ce Ga Ga Ce O O O O O O", "tags": "1110100111100111100000000110110111001101000010001111101001101001000010112221222212112121221121211111221121111122211211221122122112221211122212211111111111111111111111", "positions_angstrom": [[7.26, 8.469, 10.497], [0.774, 8.572, 10.964], [6.008, 6.18, 9.069], [5.727, 4.44, 7.293], [5.322, 4.168, 13.28], [9.86, 3.636, 5.893], [4.069, 10.345, 7.632], [8.087, 7.507, 13.739], [0.026, 2.38, 11.833], [6.83, 3.685, 9.55], [5.962, 8.538, 12.605], [3.89, 1.062, 5.289], [5.192, 7.603, 6.077], [7.895, 2.749, 13.103], [0.302, 1.181, 12.92], [3.212, 5.816, 9.21], [1.548, 6.003, 9.233], [2.062, 2.992, 5.642], [9.553, 6.292, 6.051], [6.739, 4.906, 8.45], [4.602, 10.347, 6.086], [10.162, 10.208, 6.519], [0.714, 2.523, 7.829], [4.682, 3.587, 5.205], [3.867, 2.398, 7.548], [2.151, 7.945, 14.974], [4.959, 0.448, 14.585], [0.279, 1.008, 5.722], [8.744, 2.084, 8.834], [8.495, 8.689, 9.394], [3.622, 2.554, 5.928], [1.203, 3.436, 12.122], [8.257, 3.606, 14.458], [5.657, 8.681, 11.043], [6.201, 0.14, 6.254], [4.479, 6.776, 8.921], [1.845, 1.157, 13.503], [0.407, 1.721, 10.352], [4.22, 1.172, 8.574], [3.163, 1.235, 9.774], [7.399, 4.626, 5.317], [4.439, 8.884, 5.379], [8.222, 4.952, 7.764], [5.248, 6.187, 5.282], [5.773, 1.428, 8.984], [1.017, 6.368, 7.758], [5.783, 4.693, 5.7], [9.318, 7.638, 8.387], [2.423, 2.338, 14.367], [1.081, 8.8, 14.175], [4.594, 7.776, 10.191], [3.211, 0.071, 10.966], [2.005, 9.568, 10.594], [8.778, 4.847, 6.217], [2.851, 1.043, 12.191], [7.301, 9.563, 6.757], [8.658, 9.953, 5.978], [4.071, 4.014, 12.232], [8.3, 8.143, 17.782], [10.303, 7.266, 7.142], [7.513, 1.141, 10.926], [10.142, 0.188, 8.073], [4.367, 7.405, 7.447], [7.244, 2.041, 9.648], [7.586, 9.566, 8.359], [0.325, 8.695, 6.488], [10.347, 1.604, 8.84], [0.586, 2.57, 6.214], [6.509, 3.333, 12.539], [6.732, 8.081, 6.354], [9.732, 9.067, 10.488], [1.123, 7.183, 10.249], [8.74, 9.467, 21.781], [5.241, 6.744, 21.98], [1.742, 8.218, 23.366], [6.953, 0.077, 20.119], [3.483, 1.823, 23.789], [10.488, 0.382, 22.259], [5.234, 4.215, 21.783], [10.488, 5.631, 22.266], [4.73, 10.058, 10.946], [5.243, 8.218, 23.37], [8.79, 2.777, 18.0], [3.654, 5.37, 20.065], [6.989, 0.38, 22.267], [5.066, 8.09, 15.245], [6.987, 1.82, 23.795], [7.043, 2.807, 19.879], [10.491, 9.514, 23.733], [1.739, 6.744, 21.978], [8.751, 5.453, 18.149], [6.921, 6.628, 18.345], [1.737, 1.494, 21.974], [6.937, 1.827, 16.399], [8.735, 2.967, 23.37], [0.239, 6.581, 18.203], [3.473, 0.118, 20.089], [1.934, 10.226, 14.243], [10.436, 1.445, 18.589], [1.564, 0.107, 18.205], [1.735, 2.966, 23.367], [6.994, 9.514, 23.743], [3.435, 2.898, 19.969], [1.986, 7.9, 18.034], [3.49, 7.074, 23.789], [10.261, 6.818, 16.32], [0.008, 5.378, 20.074], [5.286, 3.908, 19.648], [3.333, 1.41, 18.504], [1.686, 9.225, 19.64], [10.487, 1.819, 23.791], [3.489, 5.631, 22.265], [8.74, 6.745, 21.979], [6.92, 1.328, 18.433], [1.735, 3.998, 19.672], [8.738, 1.497, 21.977], [8.746, 4.069, 19.655], [4.994, 7.422, 18.226], [3.493, 9.516, 23.741], [10.492, 7.072, 23.794], [1.895, 5.407, 18.221], [8.65, 9.254, 19.589], [5.246, 9.465, 21.785], [5.239, 1.493, 21.981], [5.12, 3.484, 14.774], [8.742, 8.218, 23.367], [6.988, 5.63, 22.268], [10.431, 2.847, 20.013], [9.092, 3.018, 12.035], [3.488, 0.38, 22.264], [6.978, 4.262, 23.744], [1.745, 9.465, 21.78], [5.3, 10.268, 18.062], [5.235, 2.968, 23.369], [7.24, 6.399, 16.055], [6.961, 5.387, 20.116], [5.186, 9.092, 19.682], [8.729, 4.217, 21.786], [6.992, 7.07, 23.795], [1.735, 4.215, 21.784], [8.698, 7.845, 15.807], [10.48, 4.262, 23.74], [3.484, 4.265, 23.741], [3.405, 8.133, 20.111], [8.747, 0.228, 18.201], [10.068, 9.064, 14.681], [5.133, 2.373, 18.283], [8.33, 9.491, 12.973], [1.139, 4.571, 9.756], [2.75, 3.527, 10.764], [10.434, 0.111, 20.166], [3.424, 1.011, 16.523], [3.315, 6.734, 18.811], [7.79, 1.182, 13.595], [5.656, 5.704, 13.436], [4.062, 2.006, 15.12], [3.71, 9.281, 15.99], [6.216, 7.262, 14.064], [6.7, 0.647, 15.062], [7.393, 4.084, 16.296], [6.962, 8.05, 19.871], [7.553, 9.545, 15.048], [10.395, 8.115, 19.54], [0.726, 8.463, 12.568], [5.975, 4.793, 17.854], [1.635, 2.601, 18.163]]}, "structure_after_r2SCAN": {"cell_angstrom": [10.5, 10.5, 29.0], "elements": "O Si O O Si O O O Si O O O Si Si O O Si O O Si Si Si O O O O O O O Si Si O O Si O Si Si O Si O O O O O O O Si O O Si O Si O Si O Si O O O Si O O O Si O O Si Si O O O O O O Hf O O Hf O Hf O Hf O O Hf O O O O O O Hf O O Hf Hf O O Hf O Hf O O O O O O Hf Hf Hf O Hf O Hf Hf O Hf O O O O Hf O O O Hf Hf O O Hf O O O Hf O O Hf O O O Hf O O O O O O Ce O Ce O O Ga O O Ga Ce Ga Ga Ce O O O O O O", "tags": "1110100111100111100000000110110111001101000010001111101001101001000010112221222212112121221121211111221121111122211211221122122112221211122212211111111111111111111111", "positions_angstrom": [[7.2, 8.478, 10.473], [0.7, 8.539, 11.0], [5.999, 6.171, 9.078], [5.727, 4.44, 7.293], [5.104, 4.219, 13.259], [9.86, 3.636, 5.893], [4.069, 10.345, 7.632], [7.926, 7.569, 13.711], [-0.201, 2.404, 11.839], [6.838, 3.671, 9.538], [5.897, 8.599, 12.579], [3.89, 1.062, 5.289], [5.192, 7.603, 6.077], [7.637, 2.806, 13.113], [0.104, 1.184, 12.884], [3.199, 5.828, 9.206], [1.546, 6.018, 9.233], [2.062, 2.992, 5.642], [9.553, 6.292, 6.051], [6.739, 4.906, 8.45], [4.602, 10.347, 6.086], [10.162, 10.208, 6.519], [0.714, 2.523, 7.829], [4.682, 3.587, 5.205], [3.867, 2.398, 7.548], [1.898, 7.98, 15.086], [4.676, 0.514, 14.567], [0.279, 1.008, 5.722], [8.733, 2.074, 8.819], [8.466, 8.672, 9.398], [3.622, 2.554, 5.928], [0.949, 3.494, 12.121], [7.927, 3.704, 14.433], [5.596, 8.724, 11.02], [6.201, 0.14, 6.254], [4.479, 6.776, 8.921], [1.654, 1.153, 13.463], [0.326, 1.768, 10.372], [4.22, 1.172, 8.574], [3.101, 1.224, 9.729], [7.399, 4.626, 5.317], [4.439, 8.884, 5.379], [8.222, 4.952, 7.764], [5.248, 6.187, 5.282], [5.76, 1.426, 8.994], [1.017, 6.368, 7.758], [5.783, 4.693, 5.7], [9.318, 7.638, 8.387], [2.177, 2.367, 14.307], [0.886, 8.801, 14.19], [4.561, 7.804, 10.162], [3.106, 0.096, 10.955], [1.901, 9.577, 10.635], [8.778, 4.847, 6.217], [2.672, 1.111, 12.131], [7.301, 9.563, 6.757], [8.658, 9.953, 5.978], [3.825, 4.136, 12.223], [8.029, 8.143, 17.77], [10.303, 7.266, 7.142], [7.505, 1.059, 10.875], [10.142, 0.188, 8.073], [4.367, 7.405, 7.447], [7.242, 2.023, 9.633], [7.586, 9.566, 8.359], [0.325, 8.695, 6.488], [10.347, 1.604, 8.84], [0.586, 2.57, 6.214], [6.228, 3.302, 12.495], [6.732, 8.081, 6.354], [9.685, 9.042, 10.491], [1.102, 7.17, 10.267], [8.243, 9.618, 21.722], [4.744, 6.896, 21.922], [1.245, 8.37, 23.307], [6.455, 0.199, 20.066], [2.986, 1.974, 23.731], [9.991, 0.533, 22.201], [4.737, 4.366, 21.725], [9.991, 5.782, 22.208], [4.627, 10.088, 10.941], [4.746, 8.369, 23.312], [8.268, 2.88, 17.946], [3.195, 5.514, 19.991], [6.492, 0.532, 22.208], [4.822, 8.21, 15.089], [6.49, 1.971, 23.736], [6.545, 2.937, 19.83], [9.994, 9.665, 23.674], [1.242, 6.895, 21.919], [8.221, 5.508, 18.06], [6.451, 6.746, 18.274], [1.241, 1.646, 21.915], [6.484, 1.919, 16.346], [8.238, 3.118, 23.312], [-0.28, 6.726, 18.231], [3.02, 0.258, 19.98], [1.77, 10.206, 14.145], [9.929, 1.56, 18.532], [1.064, 0.252, 18.158], [1.238, 3.118, 23.308], [6.497, 9.665, 23.684], [2.919, 3.046, 19.892], [1.45, 8.028, 18.043], [2.994, 7.226, 23.731], [9.911, 6.777, 16.275], [-0.524, 5.511, 20.007], [4.784, 4.032, 19.594], [2.771, 1.578, 18.436], [1.211, 9.367, 19.608], [9.99, 1.971, 23.732], [2.992, 5.782, 22.206], [8.243, 6.896, 21.92], [6.419, 1.426, 18.399], [1.217, 4.13, 19.62], [8.241, 1.649, 21.919], [8.233, 4.179, 19.627], [4.49, 7.556, 18.088], [2.996, 9.668, 23.683], [9.995, 7.223, 23.736], [1.378, 5.549, 18.205], [8.19, 9.375, 19.56], [4.749, 9.616, 21.726], [4.742, 1.645, 21.922], [4.82, 3.569, 14.736], [8.245, 8.369, 23.309], [6.491, 5.781, 22.21], [9.924, 2.975, 19.947], [8.856, 3.028, 12.038], [2.991, 0.532, 22.205], [6.482, 4.414, 23.686], [1.248, 9.617, 21.722], [4.97, 10.284, 17.936], [4.738, 3.12, 23.311], [6.866, 6.554, 15.922], [6.459, 5.533, 20.033], [4.714, 9.224, 19.639], [8.232, 4.368, 21.728], [6.496, 7.222, 23.737], [1.238, 4.367, 21.725], [8.456, 7.905, 15.785], [9.984, 4.414, 23.682], [2.987, 4.417, 23.683], [2.944, 8.264, 20.046], [8.256, 0.318, 18.141], [9.867, 9.121, 14.66], [4.638, 2.458, 18.25], [8.113, 9.542, 12.969], [1.092, 4.58, 9.72], [2.537, 3.472, 10.827], [9.934, 0.255, 20.105], [3.062, 1.071, 16.496], [2.816, 6.866, 18.744], [7.545, 1.241, 13.595], [5.533, 5.737, 13.338], [3.795, 2.061, 15.138], [3.51, 9.306, 16.047], [6.059, 7.23, 14.161], [6.416, 0.693, 15.03], [7.039, 4.146, 16.319], [6.482, 8.176, 19.754], [7.34, 9.626, 15.031], [9.93, 8.256, 19.595], [0.606, 8.382, 12.59], [5.526, 4.897, 17.763], [1.106, 2.755, 18.081]]}, "run_times": ["melt and quench of 2 cells with the learned potential PET-MAD, 64 runs (166 atoms): 2,570 to 5,156 s each on 4 vCPUs (AMD EPYC, Intel Xeon).", "r²SCAN relaxation, 128 runs (166 atoms): 388 to 4,850 s each on 16 vCPUs (AMD EPYC, Intel Xeon).", "HSE06 single point, 4 runs (166 atoms): 879 to 1,239 s each on 16 vCPUs (AMD EPYC, Intel Xeon)."]}